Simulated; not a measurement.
{"property": "energy of a planar fault", "host": "SiC", "host_structure": "4H", "fault": "stacking fault (5,2) on (0 0 0 1)", "series": ["The stacking fault (5,2) on (0 0 0 1) in 4H crystals", "Planar faults in 4H-SiC"], "definition": "The energy is the excess over the perfect crystal, for each unit of the fault's area. The fault's numbers are Zhdanov's, counted towards the Si face. A negative energy means that the faulted crystal lies below the perfect one.", "method": "r²SCAN, with plane waves and PAW, in a periodic cell of 38 atoms with no vacuum, and one fault in its 48 Å. The stacking defines the structure, so none was searched for. The atoms and the cell relaxed along the normal, keeping the threefold symmetry. The plane waves faded out smoothly about a cutoff of 390 eV, with Gaussian smearing of 0.01 eV, and energies are taken to zero width. It was relaxed on 9×9×1 k-points, and its energy is on 15×15×1. The DFT code's search for lower electronic states ran on each final structure, and included magnetic ones. HSE06, PBEsol and LDA repeated it as single points on r²SCAN's structures, at 390, 390 and 390 eV. The structures were scaled by 1.000 for PBEsol and 0.994 for LDA, which brings the pure host to that functional's own volume. HSE06 took the coarser mesh, and its energies add r²SCAN's change from that to the finer one. TASK gave band edges alone. There is no spin–orbit coupling, and no vibration or temperature. Neighbours are listed out to 2.30 Å, or to 1.22 times the nearest one's distance if that is more.", "known_errors": "Against measured intrinsic, I2 and single Shockley faults in 20 semiconductors, the median error was 10% (6 mJ/m²) in r²SCAN, 11% in HSE06, 18% in PBEsol and 29% in LDA. r²SCAN missed by a factor of 1.7 to 4.6 in ZnO, where it was low, and in GaN, InN, BeO, ZnS and ZnSe, where it was high. Other stackings' energies weren't checked. Cells half as long again moved 14 faults' energies by 1.2 mJ/m² (0.5%) on average, and at most by 9 (2.5%).", "fault_energy_mJ_per_m2": {"r2SCAN": -0.8, "HSE06": 6.8, "PBEsol": 14.0, "LDA": 13.0}, "agreement": "A method is within 2 of zero, so the sign is unsure. They span 14.8, or 171% of their mean size.", "band_edges": {"about": "These are one-electron levels of the repeated cell, with no exciton. Each shift is from the perfect crystal's edge, aligned by the atoms' potentials midway between faults, and a narrowing over the gap means that the bands overlap. r²SCAN looked for the edges at the crystal's valleys and along lines of the plane's zone, and the other functionals took its best k-points, which are in the cell's first two reciprocal vectors. A share is a level's within 9 Å of a fault's middle, where 37% of the atoms lie. A level that the fault binds weakly or repels depends on the faults' spacing, and on the field that their steps of potential leave between them. A shift away from the gap comes from the repetition, and a lone fault has none. Against 12 measured falls of an exciton's energy at stacking faults, HSE06's narrowing had a median error of 23% (0.03 eV). It was within 15% for six of seven faults in 4H-SiC and 78% too large for the (4,1) fault, and 31 to 52% too small in GaN, ZnO and GaAs. Other boundaries' levels weren't checked. Cells half as long again moved five narrowings by 0.02 eV (14%) on average, and more than doubled 3C-SiC's, which is polar.", "HSE06": {"perfect_gap_eV": 3.139, "narrowing_eV": 0.59, "last_filled_level": {"shift_eV": 0.024, "share_near_a_fault": 0.37, "k_in_the_plane": [0.0, 0.0]}, "first_empty_level": {"shift_eV": -0.566, "share_near_a_fault": 0.98, "k_in_the_plane": [0.5, 0.0]}}, "r2SCAN": {"perfect_gap_eV": 2.607, "narrowing_eV": 0.565, "last_filled_level": {"shift_eV": 0.025, "share_near_a_fault": 0.38, "k_in_the_plane": [0.0, 0.0]}, "first_empty_level": {"shift_eV": -0.54, "share_near_a_fault": 0.98, "k_in_the_plane": [0.5, 0.0]}}, "TASK": {"perfect_gap_eV": 2.961, "narrowing_eV": 0.623, "last_filled_level": {"shift_eV": 0.032, "share_near_a_fault": 0.4, "k_in_the_plane": [0.0, 0.0]}, "first_empty_level": {"shift_eV": -0.592, "share_near_a_fault": 0.98, "k_in_the_plane": [0.5, 0.0]}}, "agreement_on_the_narrowing": "The methods agree on the sign. They span 0.058, or 10% of their mean size."}, "rise_in_an_electron's_potential_energy_across_the_fault_towards_the_cation_face_eV": {"r2SCAN": -0.194, "HSE06": -0.195, "PBEsol": -0.188, "LDA": -0.188}, "at_the_fault_r2SCAN": {"energy_for_each_cell_of_the_plane_meV": -0.4, "area_of_that_cell_ang2": 8.2, "on_the_coarser_mesh_mJ_per_m2": -0.8, "expansion_along_the_normal_ang": -0.011, "layers_by_cubic_or_hexagonal_stacking": "chchchchcccchchchch", "nearest_inequivalent_atoms": [{"element": "C", "height_ang": -5.35, "stacking": "hexagonal", "neighbours_ang": "3 Si at 1.883, 1 Si at 1.894", "bader_charge_e": -2.89}, {"element": "Si", "height_ang": -4.72, "stacking": "cubic", "neighbours_ang": "3 C at 1.883, 1 C at 1.889", "bader_charge_e": 2.9}, {"element": "C", "height_ang": -2.83, "stacking": "cubic", "neighbours_ang": "3 Si at 1.884, 1 Si at 1.889", "bader_charge_e": -2.89}, {"element": "Si", "height_ang": -2.21, "stacking": "cubic", "neighbours_ang": "3 C at 1.884, 1 C at 1.889", "bader_charge_e": 2.89}, {"element": "C", "height_ang": -0.32, "stacking": "cubic", "neighbours_ang": "3 Si at 1.884, 1 Si at 1.889", "bader_charge_e": -2.89}, {"element": "Si", "height_ang": 0.31, "stacking": "cubic", "neighbours_ang": "3 C at 1.884, 1 C at 1.889", "bader_charge_e": 2.89}, {"element": "C", "height_ang": 2.2, "stacking": "cubic", "neighbours_ang": "3 Si at 1.884, 1 Si at 1.889", "bader_charge_e": -2.89}, {"element": "Si", "height_ang": 2.83, "stacking": "cubic", "neighbours_ang": "3 C at 1.884, 1 C at 1.889", "bader_charge_e": 2.89}, {"element": "C", "height_ang": 4.71, "stacking": "cubic", "neighbours_ang": "4 Si at 1.887", "bader_charge_e": -2.89}, {"element": "Si", "height_ang": 5.35, "stacking": "hexagonal", "neighbours_ang": "3 C at 1.886, 1 C at 1.894", "bader_charge_e": 2.89}]}, "perfect_crystal_r2SCAN": {"space_group": "P6_3mc (186)", "unstrained_cell_to_which_the_indices_refer": {"a_ang": 3.078, "b_ang": 3.078, "c_ang": 10.076, "alpha": 90.0, "beta": 90.0, "gamma": 120.0}, "bulk_modulus_at_fixed_shape_and_sites_GPa": 227, "unstrained_gap_eV": 2.61, "atoms": [{"element": "C", "neighbours_ang": "3 Si at 1.883, 1 Si at 1.895", "bader_charge_e": -2.89}, {"element": "Si", "neighbours_ang": "3 C at 1.883, 1 C at 1.889", "bader_charge_e": 2.9}, {"element": "C", "neighbours_ang": "4 Si at 1.887", "bader_charge_e": -2.89}, {"element": "Si", "neighbours_ang": "3 C at 1.886, 1 C at 1.895", "bader_charge_e": 2.89}]}, "structure_r2SCAN": {"space_group": "P3m1 (156)", "cell_ang": [[3.078, 0.0, 0.0], [1.539, 2.665, 0.0], [0.0, 0.0, 47.852]], "atoms_ang": ["Si 0.000 0.000 0.006", "C 0.000 0.000 1.894", "Si 1.539 0.888 2.525", "C 1.539 0.888 4.419", "Si 0.000 0.000 5.044", "C 0.000 0.000 6.932", "Si 3.078 1.777 7.563", "C 3.078 1.777 9.458", "Si 0.000 0.000 10.082", "C 0.000 0.000 11.970", "Si 1.539 0.888 12.602", "C 1.539 0.888 14.496", "Si 0.000 0.000 15.120", "C 0.000 0.000 17.008", "Si 3.078 1.777 17.640", "C 3.078 1.777 19.534", "Si 0.000 0.000 20.159", "C 0.000 0.000 22.047", "Si 1.539 0.888 22.674", "C 1.539 0.888 24.563", "Si 3.078 1.777 25.190", "C 3.078 1.777 27.079", "Si 0.000 0.000 27.705", "C 0.000 0.000 29.593", "Si 1.539 0.888 30.225", "C 1.539 0.888 32.119", "Si 0.000 0.000 32.743", "C 0.000 0.000 34.631", "Si 3.078 1.777 35.263", "C 3.078 1.777 37.157", "Si 0.000 0.000 37.781", "C 0.000 0.000 39.669", "Si 1.539 0.888 40.301", "C 1.539 0.888 42.195", "Si 0.000 0.000 42.820", "C 0.000 0.000 44.708", "Si 3.078 1.777 45.339", "C 3.078 1.777 47.233"]}, "run_times": ["r²SCAN relaxation of the perfect crystal, in the DFT code (8 atoms): 12 s on 8 vCPUs (AMD EPYC).", "r²SCAN relaxation of a fault, with single points of it and of the perfect crystal, in the DFT code (38 atoms): 49 s on 16 vCPUs (AMD EPYC).", "HSE06 single points on r²SCAN's structures, in the DFT code (40 atoms): 372 s on 16 vCPUs (AMD EPYC).", "PBEsol search for the perfect crystal's volume, in the DFT code (8 atoms): 4 s on 8 vCPUs (AMD EPYC).", "PBEsol single points on r²SCAN's structures, in the DFT code (38 atoms): 19 s on 16 vCPUs (AMD EPYC).", "LDA search for the perfect crystal's volume, in the DFT code (8 atoms): 5 s on 8 vCPUs (AMD EPYC).", "LDA single points on r²SCAN's structures, in the DFT code (38 atoms): 15 s on 16 vCPUs (AMD EPYC).", "TASK single points on r²SCAN's structures, in the DFT code (38 atoms): 36 s on 16 vCPUs (AMD EPYC)."]}